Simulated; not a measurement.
{"formula": "Bi2MoO6", "space_group": "Pbca", "property": "refractive index and optical absorption", "method": {"name": "r²SCAN by independent particles, moved to HSE06's gap, without excitons, local fields, phonons or spin–orbit coupling", "program": "dft", "known_error": "In our tests on 54 crystals with direct gaps over 1.2 eV, it missed the refractive index measured below the gap by 3% on average, while Abbe numbers were about a quarter too high, and absorption near the edge was often only half the measured."}, "notes": ["If p, d or f levels of Bi form a band edge, spin–orbit coupling mixes them, which can brighten a weak or forbidden transition, though not one that parity forbids, and can shrink the spread between polarisations.", "The remaining notes are on the crystal's structure and ground state.", "A real form can lie above another if it is made at high pressure or temperature. DFT can also misrank two forms, as r²SCAN puts rutile above anatase, and hcp Co above bcc."], "caution": "Some of these results are doubtful; see the notes after them.", "values": {"refractive_index_at_long_wavelengths": 2.75, "electronic_permittivity": 7.57, "refractive_index_at_589_nm": 3.12, "refractive_index_at_589_nm_by_polarisation": {"along a": 3.29, "along b": 2.94, "along c": 3.12}, "birefringence_at_long_wavelengths": 0.073, "birefringence_at_589_nm": 0.353, "abbe_number": null, "onset_of_direct_absorption_at_1_per_μm_eV": 1.24, "onset_above_band_gap_eV": 0.24, "onset_of_direct_absorption_at_10_per_μm_eV": 2.95, "direct_absorption_at_589_nm_per_μm": 4.5, "efficiency_of_an_ideal_solar_cell_0.5_μm_thick_by_direct_absorption_percent": 21.7}, "structure": {"cell": {"a": 5.352, "b": 16.7, "c": 5.354}, "sites": [["Bi", "8c", 0.033, 0.1725, 0.4792], ["Mo", "4a", 0, 0, 0], ["O", "8c", 0.0112, 0.61, 0.4302], ["O", "8c", 0.2143, 0.5166, 0.7861], ["O", "8c", 0.2284, 0.7502, 0.7439]], "relaxed_in": "r²SCAN", "starting_structure": "a calculated one from the Materials Project"}, "ground_state": {"method": "r²SCAN", "program": "dft", "energy_above_hull_meV_per_atom": 57, "magnetic_order": "none"}, "notes_on_the_results": {"notes": ["Every transition is moved up by 0.49 eV, which makes the least direct gap 1.18 eV, as in HSE06. The band gap in HSE06 is 0.99 eV, and without phonons nothing is absorbed between the two.", "The transition across r²SCAN's least direct gap, at Γ, is weak: its Kane energy 2|p|²/m is 0.04 eV, as a mean over polarisations (0.00 along a, 0.12 along b and 0.00 along c). Several states lie at each end, and the Kane energy is summed over those at one end. The first transition at that point whose mean Kane energy is 1 eV or more lies 0.84 eV higher.", "Some polarisation reaches 1 per μm at 1.21 eV, and at 2.78 eV all of them do, a spread of 1.57 eV. By axis, it is first reached at 1.52 eV along a, 2.78 eV along b and 1.21 eV along c.", "Up to 8 eV, the mean ε₂, smoothed by 0.1 eV, has peaks of 11 at 4.1 eV and 7.5 at 6.4 eV.", "Light of 589 nm lies above the direct gap, so the index there is the real part of a complex one, which we haven't tested and which can change fast with the wavelength. The mean index rises by 0.0617 from 656 to 486 nm, for an Abbe number of 34.4, which doesn't count, since the crystal absorbs at or near those wavelengths.", "Sunlight (AM1.5G) offers 48.6 mA/cm² above the band gap of 0.99 eV, of which a film 500 nm thick on a mirror, with no reflection at its front, absorbs 34.0 by direct transitions. With only the radiative loss of a perfect absorber with that gap, a film's efficiency would be 21.7%.", "Spin–orbit coupling, which is left out, widens the band gap by 0.05 eV, but hardly changes the least direct one.", "The onsets share the error of HSE06's gap. In our tests on 27 semiconductors to which it gave under 1 eV, HSE06 missed the measured gap by 0.2 eV on average.", "The remaining notes are on the crystal's structure and ground state.", "The crystal lies 57 meV per atom above another structure of this formula, a measured one (COD 9011351) in space group Pca2_1.", "The ground state's band edges weren't searched for again with spin–orbit coupling, so its gap with that may be too wide.", "In r²SCAN, a gap as narrow as this crystal's is often half the real one, or less."]}, "run_times": {"this_property": ["HSE06 single point with band energies (36 atoms, 36 k-points, bands at 6 k-points): 80 s on 32 vCPUs (AMD EPYC).", "HSE06 single point (36 atoms, 36 k-points): 44 s on 32 vCPUs (AMD EPYC).", "r²SCAN single point with independent-particle optics (36 atoms, 80 k-points, 40-point k-mesh for the optics, 284 bands, k·p interpolation between the k-points): 77 s on 16 vCPUs (AMD EPYC).", "r²SCAN single point with independent-particle optics (36 atoms, 80 k-points, 1 k-point for the optics, 66 empty bands): 27 s on 16 vCPUs (AMD EPYC).", "Together these used 94 vCPU-minutes."]}}